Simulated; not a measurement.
{"series": "on β-Si₃N₄(0001) with 6.0 NH₂ and 6.0 NH per nm²: first SiH₂L₂ binds at N–H and loses L as HL; and in this step the radical NH₂ replaces the grafted group's L, which leaves as a radical", "what_changes": "the ligand L", "about": "These values are gathered from the members' own records, and the series may have further members that aren't given here. A pair of members is compared in the methods that have both. The methods disagree on it if two put it in opposite orders, each by more than any stated margin, and it's otherwise too close to tell if one is within that margin. Signs are counted likewise. A percentage is null where the mean size is within the margin. Agreement between methods doesn't show that they're right.", "quantities": [{"quantity": "the reaction energy, in eV", "methods_and_checks": [{"for": ["Cl"], "about": "Plane-wave PAW DFT on slabs in VASP 6.6.1, with no zero-point terms. A learned potential proposed the structures, r²SCAN+rVV10 converged them, and any other method is a single point on those. This sort of step hasn't been checked against measurements. Where 17 of our saddles' energies from the gas were set against experiments, mostly for small molecules on silicon and metals, r²SCAN+rVV10 was off by 0.38 eV on average (70% of their mean size), and too low in 16. On the same structures the error was 0.30 eV (55%) in rev-vdW-DF2, 0.28 eV (51%) in RPBE. These checks, and any counts of repeated searches, are from calculations in our DFT code, another code. On our DFT code's structures for 81 cases, VASP's barriers and energies differed from that code's by a mean 0.016 eV in r²SCAN+rVV10 (1.4% of their mean size), by 0.009 eV or less in HSE06-D3(BJ) and RPBE (under 1%), and by 0.031 eV in rev-vdW-DF2 (3%). In the 38 quickest of 64 cases that were repeated whole, r²SCAN+rVV10's values differed by a median 0.013 eV (1%). But three of those searches ended with another path or site, and had values up to fourfold, or 1.5 eV, apart. RPBE has no dispersion term, so can put a state that dispersion binds, as it does a large adsorbed molecule, far too high. The methods' agreement is therefore also counted without it."}, {"for": ["I"], "about": "Plane-wave PAW DFT on slabs in VASP 6.6.1, with no zero-point terms. A learned potential proposed the structures, r²SCAN+rVV10 converged them, and any other method is a single point on those. This sort of step hasn't been checked against measurements. Where 17 of our saddles' energies from the gas were set against experiments, mostly for small molecules on silicon and metals, r²SCAN+rVV10 was off by 0.38 eV on average (70% of their mean size), and too low in 16. On the same structures the error was 0.30 eV (55%) in rev-vdW-DF2, 0.28 eV (51%) in RPBE. These checks, and any counts of repeated searches, are from calculations in our DFT code, another code. On our DFT code's structures for 81 cases, VASP's barriers and energies differed from that code's by a mean 0.016 eV in r²SCAN+rVV10 (1.4% of their mean size), by 0.009 eV or less in HSE06-D3(BJ) and RPBE (under 1%), and by 0.031 eV in rev-vdW-DF2 (3%). In the 38 quickest of 64 cases that were repeated whole, r²SCAN+rVV10's values differed by a median 0.013 eV (1%). But three of those searches ended with another path or site, and had values up to fourfold, or 1.5 eV, apart. RPBE has no dispersion term, so can put a state that dispersion binds, as it does a large adsorbed molecule, far too high. The methods' agreement is therefore also counted without it. A value “on a cluster” is a hybrid's on the slab, corrected to the named method on a cluster that is cut from it, and so isn't independent of that hybrid's."}], "members": [{"member": "Cl", "r²SCAN+rVV10": 0.38, "HSE06-D3(BJ)": 0.33, "rev-vdW-DF2": 0.29, "RPBE": 0.39}, {"member": "I", "note": "Its own record lists a doubt.", "r²SCAN+rVV10": -0.9, "CCSD(T) on a cluster": -1.01, "HSE06-D3(BJ)": -0.85, "rev-vdW-DF2": -0.98, "RPBE": -0.94, "ωB97M-V on a cluster": -1.1}], "agreement": {"margin": 0.03, "all methods but RPBE and CCSD(T) on a cluster and ωB97M-V on a cluster": {"on_each_member's_sign": {"agree": 2, "disagree": 0}, "on_each_pair's_order": {"agree": 1, "disagree": 0}}, "all methods": {"on_each_member's_sign": {"agree": 2, "disagree": 0}, "on_each_pair's_order": {"agree": 1, "disagree": 0}}, "HSE06-D3(BJ) against r²SCAN+rVV10": {"on_each_member's_sign": {"agree": 2, "disagree": 0}, "on_each_pair's_order": {"agree": 1, "disagree": 0}, "mean_difference": 0.0, "mean_absolute_difference_as_percent_of_the_mean_size": 7.8, "mean_absolute_difference_in_changes_between_members_as_percent_of_their_mean_size": 7.8}, "rev-vdW-DF2 against r²SCAN+rVV10": {"on_each_member's_sign": {"agree": 2, "disagree": 0}, "on_each_pair's_order": {"agree": 1, "disagree": 0}, "mean_difference": -0.085, "mean_absolute_difference_as_percent_of_the_mean_size": 13.3, "mean_absolute_difference_in_changes_between_members_as_percent_of_their_mean_size": 0.8}, "RPBE against r²SCAN+rVV10": {"on_each_member's_sign": {"agree": 2, "disagree": 0}, "on_each_pair's_order": {"agree": 1, "disagree": 0}, "mean_difference": -0.015, "mean_absolute_difference_as_percent_of_the_mean_size": 3.9, "mean_absolute_difference_in_changes_between_members_as_percent_of_their_mean_size": 3.9}}}]}